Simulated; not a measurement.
{"material": "amorphous Ta₆₇Ge₂₄Ba₉ oxide", "nominal_atomic_percent": {"Ba": 2.77, "Ge": 7.4, "O": 69.18, "Ta": 20.65}, "how_its_cells_were_made": "The learned potential PET-MAD-S 1.6 cooled 6 melts of about 97 atoms (starting temperature 4200 to 4500 K) at 92 to 98 K/ps, with its pressure corrected to DFT's, to 45% of their starting temperature, and then to 300 K in a few ps. VASP, in r²SCAN+rVV10 without spin, then relaxed each glass's atoms and volume at 0 K. Springs kept the hot anions from pairing. So fast a quench leaves more disorder than a real glass has, and the composition may really crystallise or unmix.", "cell": "Number 3 of 6. One cell's values scatter about the glass's.", "atoms_in_the_cell": {"Ba": 2, "Ge": 8, "O": 68, "Ta": 20}, "structure": {"method": "A learned potential's quench, last relaxed in r²SCAN+rVV10 by our DFT code.", "cubic_cell_side_angstrom": 11.145, "positions_angstrom": {"Ba": [[9.03, 6.43, 5.89], [9.69, 3.19, 2.49]], "Ge": [[2.66, 4.19, 1.88], [10.23, 7.62, 1.62], [10.2, 4.63, 9.02], [2.98, 10.66, 10.92], [3.19, 8.32, 9.12], [6.01, 8.0, 5.34], [4.01, 2.12, 5.49], [9.43, 10.01, 7.73]], "O": [[4.93, 3.25, 4.55], [6.65, 1.73, 6.95], [0.13, 7.23, 5.64], [10.26, 6.33, 8.6], [11.11, 3.82, 7.79], [6.37, 1.54, 0.95], [2.9, 5.55, 0.82], [3.7, 2.65, 7.14], [4.76, 5.64, 2.83], [2.55, 1.92, 4.56], [0.71, 1.3, 6.38], [8.64, 8.75, 8.67], [8.96, 6.71, 2.46], [6.41, 10.1, 7.55], [2.35, 1.1, 11.14], [10.99, 9.1, 7.67], [7.02, 6.68, 9.44], [6.31, 9.46, 10.2], [3.96, 7.73, 10.65], [2.21, 10.42, 5.85], [7.81, 0.74, 4.61], [10.69, 3.84, 10.49], [5.52, 5.27, 0.15], [10.75, 1.12, 3.99], [1.93, 10.63, 3.13], [2.28, 5.78, 5.81], [4.85, 0.6, 5.48], [1.9, 8.21, 4.34], [7.43, 4.31, 5.35], [10.52, 7.0, 0.01], [8.78, 8.74, 1.06], [2.26, 4.83, 3.44], [4.54, 10.79, 0.51], [1.24, 3.29, 1.41], [6.06, 4.23, 8.02], [2.4, 8.02, 7.34], [6.16, 7.43, 1.48], [7.59, 3.85, 11.07], [3.44, 7.98, 2.21], [10.72, 5.03, 4.22], [0.65, 7.05, 2.49], [10.77, 1.17, 0.53], [8.72, 9.04, 3.84], [2.03, 9.53, 0.65], [0.61, 1.56, 9.16], [1.55, 7.71, 9.62], [6.82, 3.92, 2.61], [9.14, 0.07, 2.37], [4.71, 7.87, 8.22], [6.91, 7.62, 6.79], [10.64, 9.64, 10.36], [5.21, 3.22, 10.07], [9.19, 2.59, 6.62], [6.3, 9.61, 4.78], [4.3, 7.93, 5.5], [11.01, 10.05, 5.09], [10.98, 9.27, 1.93], [9.58, 0.49, 8.29], [8.23, 11.12, 10.95], [6.72, 9.91, 2.08], [8.64, 10.29, 6.19], [4.12, 3.21, 1.66], [5.08, 5.54, 5.79], [8.45, 4.33, 8.56], [6.78, 6.92, 4.12], [3.1, 10.08, 9.27], [2.4, 3.39, 9.79], [3.68, 5.43, 8.34]], "Ta": [[4.37, 6.78, 1.05], [0.95, 2.35, 10.83], [6.6, 8.46, 8.63], [10.89, 7.94, 9.56], [6.7, 4.86, 9.76], [3.71, 6.51, 6.67], [10.74, 1.91, 7.61], [9.81, 10.66, 0.66], [5.8, 4.86, 4.1], [5.91, 3.35, 1.03], [6.59, 11.12, 5.95], [1.05, 6.08, 4.23], [3.88, 3.63, 8.76], [9.33, 10.8, 4.24], [7.56, 8.13, 2.49], [6.41, 10.78, 0.51], [1.31, 0.49, 4.64], [1.16, 8.84, 6.06], [7.52, 3.34, 6.94], [1.79, 8.88, 2.44]]}}, "density": {"method": "The volume that VASP's r²SCAN+rVV10 gave after the learned potential's quench.", "known_error": "It was 4% from the measured density (root mean square) in 45 oxide glasses and dense films.", "g_per_cm3": 6.67}, "thermal_conductivity": {"method": "Calculated by the harmonic theory of Allen and Feldman, in r²SCAN+rVV10 without spin, by our plane-wave PAW DFT code. That relaxed the cell's atoms again at its volume, to 0.003 eV/Å, and found its force constants by perturbation theory, at 500 eV and Γ. They were interpolated to 4×4×4 wavevectors, with the long-ranged forces of the Born charges. A mode's diffusivity sums its couplings to the others by the heat flux, and we gave that sum's delta function a Gaussian's standard deviation of 1.1 meV, which is four spacings of the lower half of the modes. The modes have Bose–Einstein statistics, and the structure is frozen at every temperature. Anharmonicity, the long free paths of sound waves, any electrons' heat and a film's interfaces are left out.", "known_error": "It usually reads low, and it failed its check on films. For about 55 bulk oxide glasses at room temperature, it gave a median 0.8 of the measured value, and 0.65 to 1.1 for eight in ten. About a quarter of those were measured as diffusivities, which we multiplied by our own heat capacities. For 19 oxide and nitride films the median was 0.8 too, but that range was 0.5 to 1.6, and it predicted the changes between one laboratory's films no better than assuming none. In–Zn and In–Ga–Zn oxides read 0.45 to 0.75, and no oxide of Hf or Zr could be checked. Other temperatures are nearly unchecked, and the cold values can be much lower still, as Si₃N₄'s was at 100 K.", "at_300_k_w_per_m_k": 0.616, "along_x_y_and_z_at_300_k_w_per_m_k": [0.66, 0.586, 0.602], "by_temperature_w_per_m_k": {"100 K": 0.331, "150 K": 0.439, "200 K": 0.516, "250 K": 0.573, "300 K": 0.616, "400 K": 0.673, "500 K": 0.707, "600 K": 0.728}}, "dielectric_response": {"method": "Perturbation theory in r²SCAN+rVV10 by our DFT code, on a shifted 2×2×2 mesh, with the ions' part from the harmonic modes at Γ. One soft mode can dominate that part in a cell.", "known_error": "These weren't themselves checked against measurements. In 356 oxide cells both constants were a median 2% above those of a method in VASP, whose static constant erred by about 25% against measured oxides. That one was 1.6 to 1.8 times too high for five of nine films with much La or Zr, and only 0.4 to 0.6 of the four highest measured constants, those of Nb₂O₅, SrTa₂O₆, LaLuO₃ and a bismuth borate.", "electronic_dielectric_constant": 3.9, "static_dielectric_constant": 18.5, "mean_born_charges_e": {"Ba": 2.94, "Ge": 3.91, "O": -2.34, "Ta": 6.11}}, "run_times": ["r²SCAN+rVV10 relaxation, perturbation theory with a field and Allen–Feldman sums in our DFT code (98 atoms): 605 s on 16 vCPUs (AMD EPYC)."]}